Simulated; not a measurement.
{"formula": "TeS7Cl2", "space_group": "Pnma", "property": "electric field gradients and quadrupole couplings", "method": {"name": "r²SCAN+rVV10", "program": "dft", "known_error": "In our tests on 74 crystals, 83 quadrupole couplings of various elements lay typically 10% from the measured ones, and within 25% four times in five, though small ones can be far off."}, "notes": ["The gradients are for atoms at rest. Vzz is the tensor's principal value of largest size. A coupling is the size of eQVzz/h, for the isotope's tabulated quadrupole moment Q (Stone, IAEA, INDC(NDS)-0833, 2021). A site's number counts its element's sites in the structure's order.", "Spin–orbit coupling is left out, which can move the gradients at and beside Te. In our tests it moved some heavy elements' by next to nothing, and Bi's in Bi₂Se₃ by over half.", "The remaining notes are on the crystal's structure and ground state.", "In a crystal of molecules, the gap in r²SCAN+rVV10 was typically 35 to 45% narrower than by G₀W₀ in our tests."], "caution": "The crystal's structure or ground state is in some doubt; see the notes after the results.", "structure": {"cell": {"a": 8.918, "b": 8.81, "c": 13.397}, "sites": [["Te", "4c", 0.1759, 0.25, 0.0961], ["S", "4c", 0.2459, 0.25, 0.7322], ["S", "8d", 0.1399, 0.564, 0.2845], ["S", "8d", 0.1757, 0.534, 0.5289], ["S", "8d", 0.2379, 0.5375, 0.8986], ["Cl", "4c", 0.0051, 0.25, 0.9555], ["Cl", "4c", 0.4051, 0.25, 0.2092]], "relaxed_in": "r²SCAN+rVV10", "starting_structure": "a calculated one from the Materials Project"}, "values": {"sites": {"Te": {"Vzz_1e21_V_per_m2": 44.4, "asymmetry": 0.68}, "S1": {"Vzz_1e21_V_per_m2": -25.7, "asymmetry": 0.56, "isotope": "33S", "quadrupole_coupling_size_MHz": 43.1, "highest_NQR_line_MHz": 22.7}, "S2": {"Vzz_1e21_V_per_m2": -26.2, "asymmetry": 0.56, "isotope": "33S", "quadrupole_coupling_size_MHz": 44.0, "highest_NQR_line_MHz": 23.1}, "S3": {"Vzz_1e21_V_per_m2": -24.3, "asymmetry": 0.52, "isotope": "33S", "quadrupole_coupling_size_MHz": 40.9, "highest_NQR_line_MHz": 21.3}, "S4": {"Vzz_1e21_V_per_m2": -24.5, "asymmetry": 0.63, "isotope": "33S", "quadrupole_coupling_size_MHz": 41.2, "highest_NQR_line_MHz": 21.9}, "Cl1": {"Vzz_1e21_V_per_m2": 19.6, "asymmetry": 0.07, "Vzz_axis": "towards a neighbouring Te", "isotope": "35Cl", "quadrupole_coupling_size_MHz": 38.8, "highest_NQR_line_MHz": 19.4}, "Cl2": {"Vzz_1e21_V_per_m2": 17.1, "asymmetry": 0.09, "Vzz_axis": "towards a neighbouring Te", "isotope": "35Cl", "quadrupole_coupling_size_MHz": 33.9, "highest_NQR_line_MHz": 17.0}}}, "ground_state": {"method": "r²SCAN+rVV10", "program": "dft", "energy_above_hull_meV_per_atom": 0, "magnetic_order": "none"}, "notes_on_the_results": {"notes": ["By Löwdin's projections, Cl1's p orbital along the axis of Vzz holds 1.55 electrons, and the two across it 1.92 each on average; Cl2's p orbital along the axis of Vzz holds 1.62 electrons, and the two across it 1.93 each on average. These counts move charge from anions to cations, so they compare only between sites with like neighbours, and to about 0.03 electron. In our tests such counts followed large changes of a gradient, but not always those of about 10%.", "The remaining notes are on the crystal's structure and ground state.", "Learned potentials relaxed some other structures of this formula and put them higher, and DFT didn't calculate them, so one may still be lower."]}, "run_times": {"this_property": ["r²SCAN+rVV10 single point with electric field gradients (40 atoms, 36 k-points): 30 s on 16 vCPUs (Intel Xeon).", "r²SCAN+rVV10 single point (40 atoms, 36 k-points): 44 s on 16 vCPUs (Intel Xeon).", "Together these used 20 vCPU-minutes."]}}